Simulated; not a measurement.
{"formula": "In3NpBr7", "space_group": "Cm", "property": "relaxed structure and formation energy", "method": {"name": "r²SCAN+U (U = 1 eV on Np)", "program": "dft", "known_error": "On 18 oxides and halides of Np and Pu in our tests, each left out of the fit of its elements' energies, it missed measured formation enthalpies by 0.04 eV per atom on average, but, partly against estimated enthalpies, it put some halides 0.05 to 0.27 too low."}, "notes": ["The values with spin–orbit coupling rest on a further run, with no atom moved and the spins started along c. All the others leave it out.", "The hull is built from a list of measured and predicted phases of these elements, in the same method. Most of those were relaxed by a learned potential and then loosely by DFT, which in a few left the potential's cell as it was.", "The energies of the metals with a U, and of O₂, F₂ and Cl₂, each have a shift that is fitted to measured formation enthalpies.", "In our tests on halides, partly against estimated enthalpies, the method favoured trivalent Np too much, by up to 0.25 eV per atom, which bears on the energy above the hull.", "A label such as In1 counts that element's sites, in the structure's order.", "Our list of phases has no other structure of this formula, so none was compared.", "The moments on neptunium are the spins alone, without the orbital moment, which opposes the spin and is usually as large or larger. The real moments on neptunium, and their order, may be quite different, or they may vanish.", "Neptunium has no stable isotope, so this crystal is radioactive.", "Its gap is called direct or indirect in the zone of the magnetic cell, which is twice as large as the crystal's primitive cell and folds its bands.", "The formation energy isn't corrected for spin–orbit coupling.", "In our tests on NpO₂ and PuO₂, the gap in r²SCAN+U was 0.9 to 1.4 eV too narrow (against the measured gaps in McCleskey et al., J. Appl. Phys. 113, 013515, 2013).", "r²SCAN+U can choose the wrong magnetic order, or give one to a crystal that really has none."], "caution": "Some of these results are doubtful; see the notes after them.", "structure": {"cell": {"a": 11.463, "b": 9.544, "c": 9.234, "beta": 128.37}, "sites": [["In", "2a", 0, 0, 0], ["In", "4b", 0.0171, 0.3007, 0.423], ["Np", "2a", 0.434, 0, 0.8654], ["Br", "2a", 0.1049, 0, 0.49], ["Br", "2a", 0.2622, 0, -0.0181], ["Br", "2a", 0.6541, 0, 0.8237], ["Br", "4b", 0.1175, 0.3134, 0.1669], ["Br", "4b", 0.3669, 0.2705, 0.685]], "relaxed_in": "r²SCAN+U (U = 1 eV on Np)", "before_relaxation": {"source": "a calculated one from the Alexandria database", "space_group": "Cm", "cell": {"a": 11.542, "b": 9.711, "c": 9.075, "beta": 125.82}, "sites": [["In", "2a", 0, 0, 0], ["In", "4b", 0.0256, 0.2931, 0.4684], ["Np", "2a", 0.4438, 0, 0.9049], ["Br", "2a", 0.1224, 0, 0.5819], ["Br", "2a", 0.299, 0, 0.0683], ["Br", "2a", 0.6534, 0, 0.8376], ["Br", "4b", 0.1191, 0.3098, 0.1882], ["Br", "4b", 0.374, 0.2585, 0.7066]]}}, "values": {"formation_energy_eV_per_atom": -1.131, "energy_above_hull_meV_per_atom": 134, "band_gap_eV": 0.67, "gap_is_direct": false, "least_direct_gap_eV": 0.69, "density_g_per_cm3": 4.78, "volume_Å3_per_atom": 36.0, "magnetic_order": "antiferromagnetic", "kind_of_order_is_decided_in_this_method": true, "net_moment_μB_per_formula_unit": 0.0, "band_gap_with_spin_orbit_eV": 0.65, "dimensions_of_bonding": 3, "is_polar": true, "nearest_neighbours_Å": {"Np–Br": 2.77, "In–Br": 2.98}, "neighbours": {"In1": "6 Br at 3.11 to 3.25 Å [1 more Br at 3.89 Å]", "In2": "4 Br at 2.98 to 3.54 Å [InBr₄, all to one side, with angles of 69 to 128°; 3 more Br at 3.74 to 3.80 Å]", "Np": "7 Br at 2.77 to 3.16 Å", "Br1": "2 In at 2.98 Å and 1 Np at 3.16 Å", "Br2": "1 Np at 2.77 Å and 1 In at 3.11 Å", "Br3": "1 Np at 2.78 Å and 3 In (1 at 3.22 and 2 at 3.54 Å)", "Br4 and Br5": "1 Np at 2.84 to 2.90 Å and 2 In at 3.16 to 3.25 Å"}, "shortest_distances_of_other_pairs_Å": {"In–In": 3.8}, "lowest_mixture_of_other_formulas": [{"formula": "In2Br3", "space_group": "P2_12_12_1", "share_of_atoms": 0.455, "formation_energy_eV_per_atom": -0.886, "structure_is_from": "the Materials Project"}, {"formula": "In2NpBr5", "space_group": "Pnma", "share_of_atoms": 0.364, "formation_energy_eV_per_atom": -1.382, "structure_is_from": "Alexandria"}, {"formula": "NpBr3", "space_group": "P6_3/m", "share_of_atoms": 0.182, "formation_energy_eV_per_atom": -1.975, "structure_is_from": "the Materials Project"}], "energy_above_that_mixture_meV_per_atom": 134}, "notes_on_the_results": {"notes": ["DFT reaches this structure both by itself and after a learned potential has taken the relaxation's first steps. No distortion of lower symmetry was looked for, except any that an order of spins or orbitals brings, so the crystal may be unstable against one.", "The crystal's relaxation moved far from the starting structure.", "Through its 6 Br, In1 shares edges with 2 In and 2 Np, and corners with 2 In (In–Br–In 95°) and 2 Np. Through its 4 Br, In2 shares edges with 1 In and 1 Np, and corners with 3 In (In–Br–In 65 to 149°) and 2 Np. Through its 7 Br, Np shares edges with 4 In, and corners with 6 In.", "The formation energy is relative to tetragonal In, Np's fitted energy and solid Br₂.", "The spins lie 7.5 Å or more apart and hardly couple, so they would be paramagnetic at all but the lowest temperatures.", "Occupations of the f shells' natural orbitals, out of 1 for each spin, with U = 1 eV on Np: Np, majority 1.00 × 3, 0.22, 0.17, 0.13, 0.02 and minority 0.10, 0.07 × 2, 0.03 × 2, 0.02 × 2. These 5f orbitals are found without spin–orbit coupling, which would mix them, so the real states are combinations of them.", "The electrons with a U may settle in several states, and this is the lowest that a search found in this cell.", "Spin–orbit coupling changes the gap by at most a third, and on average narrows the direct gaps by under a third of the least one, so the bands are taken not to be inverted by it."]}, "run_times": {"relaxation_and_ground_state": ["The learned potential PET-OMat, first guess at the structure, which DFT may not use (11 atoms): 12 s on 4 vCPUs (AMD EPYC).", "r²SCAN+U single point, 8 runs (11 atoms, spin-polarised): from 68 s (36 k-points, light settings) to 10 min (24 k-points) on 4 vCPUs (Intel Xeon), summing to 22 min.", "r²SCAN+U single point, 8 runs (spin-polarised): from 10 s (22 atoms, 8 k-points, light settings) to 2.5 min (11 atoms, 128 k-points) on 16 vCPUs, summing to 6.9 min.", "r²SCAN+U search for the lowest filling of the orbitals, 3 runs (spin-polarised, light settings): from 56 s (22 atoms, 4 k-points) to 3.6 min (11 atoms, 9 k-points) on 4 vCPUs (Intel Xeon), summing to 6.2 min.", "r²SCAN+U relaxation, 6 runs (spin-polarised): from 1.8 min (22 atoms, 64 k-points, 2 steps) to 8.2 min (11 atoms, 45 k-points, 13 steps) on 16 vCPUs, summing to 27 min.", "r²SCAN+U single point with band energies, 3 runs (22 atoms, spin-polarised): from 1.9 min (18 k-points, bands at 10 k-points) to 3.7 min (64 k-points, bands at 14 k-points) on 16 vCPUs, summing to 8.8 min.", "r²SCAN+U+SOC single point with band energies, 2 runs (22 atoms, 18 k-points): 11 min (bands at 10 k-points) and 2.5 h (with a search for the band edges over many further k-points) on 16 vCPUs (Intel Xeon).", "Together these used 57 vCPU-hours."]}}